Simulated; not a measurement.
{"formula": "MgVSi2O6", "space_group": "C2/c", "property": "dielectric response", "method": {"name": "r²SCAN+U (U = 1 eV on V) finite displacements for the vibrations and the Born charges, by forces and Berry phases, and HSE06 perturbation theory for the electronic permittivity, at 0 K, in its magnetic order", "program": "dft", "known_error": "In our tests of this method on magnetic insulators in which HSE06 gave a value, most of them with a U, the electronic permittivity was typically 5% from the measured one (12 crystals, whose mean errors reached 10%), and the static one typically 7% (15, many measured at room temperature, whose mean errors reached 21%)."}, "notes": ["Perturbation theory here doesn't take r²SCAN with spin, so the electronic permittivity is HSE06's, on the same structure.", "The indices and the reflectance, at normal incidence, hold well below the gap and above the vibrations, and the polarisability is by Clausius and Mossotti's relation. A single permittivity is a mean over directions, and the single index and the reflectance follow from the mean electronic permittivity. The principal indices are listed lowest first, and the birefringence is their spread.", "Tensors have x along a and y in the plane of a and b, and a Born tensor is that of the atom at its site's listed position, with a row for each direction of the field. An element's sites are numbered in the structure's order.", "The listed frequencies are harmonic, at Γ and transverse, with each degenerate set given once. Stability away from Γ wasn't calculated.", "The remaining notes are on the crystal's structure and ground state.", "In our tests on oxides, the gap in r²SCAN with a U missed measured ones by 0.5 eV on average, and was about as often too wide as too narrow.", "r²SCAN+U can choose the wrong magnetic order, or give one to a crystal that really has none."], "caution": "The crystal's structure or ground state is in some doubt; see the notes after the results.", "values": {"static_permittivity": 6.21, "electronic_permittivity": 2.9, "ionic_permittivity": 3.3, "refractive_index": 1.7, "principal_refractive_indices": [1.697, 1.7, 1.713], "birefringence": 0.016, "reflectance_below_the_gap": 0.068, "electronic_polarisability_Å3_per_formula_unit": 10.3, "static_permittivity_tensor": [[6.28, 0, -0.17], [0, 6.56, 0], [-0.17, 0, 5.78]], "electronic_permittivity_tensor": [[2.88, 0, -0.01], [0, 2.89, 0], [-0.01, 0, 2.93]], "born_charges_e": [{"site": "Mg", "mean": 2.11, "tensor": [[2.01, 0, 0.14], [0, 2.2, 0], [0.11, 0, 2.14]]}, {"site": "V", "mean": 1.93, "tensor": [[1.8, 0, -0.08], [0, 2.05, 0], [-0.12, 0, 1.94]]}, {"site": "Si", "mean": 3.31, "tensor": [[3.34, 0.27, 0], [0.22, 3.19, 0.23], [0.03, 0.34, 3.41]]}, {"site": "O1", "mean": -1.75, "tensor": [[-1.68, -0.73, -0.01], [-0.69, -2.12, -0.11], [0.01, -0.04, -1.45]]}, {"site": "O2", "mean": -1.73, "tensor": [[-2.03, -0.18, -0.3], [-0.13, -1.41, -0.01], [-0.3, -0.06, -1.74]]}, {"site": "O3", "mean": -1.85, "tensor": [[-1.54, 0.5, 0.28], [0.42, -1.77, -0.62], [0.26, -0.61, -2.25]]}], "infrared_active_frequencies_cm-1": [154, 202, 216, 264, 269, 277, 316, 325, 338, 358, 389, 406, 415, 456, 466, 483, 500, 529, 530, 621, 743, 902, 937, 947, 1002, 1049, 1061], "permittivity_that_each_adds": [0.06, 0.27, 0.04, 0.05, 0.27, 0.11, 0.43, 0.06, 0.02, 0.01, 0.01, 0.14, 0.08, 0.1, 0.0, 0.29, 0.6, 0.0, 0.01, 0.08, 0.0, 0.06, 0.18, 0.18, 0.07, 0.08, 0.09], "other_optical_frequencies_cm-1": [115, 137, 154, 170, 193, 206, 249, 262, 269, 296, 318, 318, 341, 365, 379, 420, 460, 465, 497, 503, 550, 558, 656, 726, 893, 936, 993, 1017, 1037, 1042], "highest_polar_longitudinal_frequency_cm-1": 1149}, "structure": {"cell": {"a": 10.124, "b": 8.864, "c": 5.326, "beta": 111.87}, "sites": [["Mg", "4e", 0, 0.263, 0.25], ["V", "4e", 0, 0.9098, 0.25], ["Si", "8f", 0.2056, 0.4102, 0.697], ["O", "8f", 0.1184, 0.2569, 0.6509], ["O", "8f", 0.1226, 0.0982, 0.1743], ["O", "8f", 0.1524, 0.5297, 0.8779]], "relaxed_in": "r²SCAN+U (U = 1 eV on V)", "starting_structure": "a calculated one from the Materials Project"}, "ground_state": {"method": "r²SCAN+U", "program": "dft", "energy_above_hull_meV_per_atom": 21, "magnetic_order": "antiferromagnetic"}, "notes_on_the_results": {"notes": ["Of the 3.30 that the ions add to the mean permittivity, 0.60 comes from the vibration at 500 cm⁻¹ (kinetic energy 61% O, 21% Mg and 15% Si), 0.43 from that at 316 cm⁻¹ (44% Mg, 27% V and 27% O) and 0.29 from that at 483 cm⁻¹ (79% O and 20% Si). The lowest vibration that adds 0.1 or more is at 202 cm⁻¹ (66% O, 19% V and 10% Si), and adds 0.27. The polar vibrations' mean frequency, weighted by what each adds and taken over inverse squares, is 361 cm⁻¹. That leaves out those under 202 cm⁻¹, which together add only 0.06.", "The lowest optical vibration's kinetic energy is 70% O and 27% Si, and the highest one's 61% O and 39% Si.", "The structure's symmetry forbids piezoelectricity.", "For comparison, the crystal was relaxed again and calculated wholly in PBEsol, with a U of 2.4 eV on V. Its volume there is the same. Its gap on the k-mesh is then 1.86 eV. That gives a mean electronic permittivity of 3.20 and a static one of 6.65, with the lowest vibration at 112 cm⁻¹. That relaxation, and any run in PBEsol with phonons or Berry phases, count in this record's times, but not in its values.", "The remaining notes are on the crystal's structure and ground state.", "The crystal's relaxation moved far from the starting structure."]}, "run_times": {"this_property": ["r²SCAN+U finite-difference Γ-point phonons with their ground state (20 atoms, 75 k-points, spin-polarised): 17 min on 16 vCPUs (Intel Xeon).", "r²SCAN+U single point with Berry-phase polarisation, 31 runs (20 atoms, 150 k-points, spin-polarised): 13 s to 1.7 min each on 16 vCPUs, summing to 16 min.", "HSE06 single point (20 atoms, 24 k-points, spin-polarised): 83 s on 16 vCPUs (Intel Xeon).", "HSE06 DFPT permittivity and Born charges with their ground state (20 atoms, 24 k-points, further k-points of its own for the field's response, spin-polarised): 3.4 min on 32 vCPUs (Intel Xeon).", "PBEsol+U single point (20 atoms, 45 k-points, spin-polarised): 8 s on 4 vCPUs (AMD EPYC).", "PBEsol+U single point (20 atoms, 175 k-points, spin-polarised): 11 s on 16 vCPUs (AMD EPYC).", "PBEsol+U relaxation (20 atoms, 45 k-points, spin-polarised, 6 steps): 16 s on 16 vCPUs (Intel Xeon).", "PBEsol+U single point with band energies, 2 runs (20 atoms, 175 k-points, spin-polarised): 15 s (bands at 79 k-points) and 19 s (bands at 10 k-points) on 16 vCPUs.", "PBEsol+U DFPT Γ-point phonons, permittivity and Born charges with their ground state (20 atoms, 75 k-points, further k-points of its own for the field's response, spin-polarised): 73 s on 16 vCPUs (AMD EPYC).", "Together these used 12 vCPU-hours."]}}